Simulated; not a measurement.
{"formula": "La3Ir2Pd2Ge4", "space_group": "Immm", "property": "relaxed structure and formation energy", "method": {"name": "r²SCAN", "program": "dft", "known_error": "On alloys and other crystals with few anions or none in our tests, it missed measured formation enthalpies by 0.05 eV per atom and volumes by 1.5% on average. Its competing phases and elements may have used any of our builds. Put on one zero, their energies agreed within 0.13 meV per atom in nine of ten, but about one magnetic run in fifty ended in another state."}, "notes": ["A learned potential took the relaxation's first steps, and DFT finished it. No distortion of lower symmetry was looked for, except any that an order of spins or orbitals brings, so the crystal may be unstable against one.", "The values with spin–orbit coupling rest on a further run, with no atom moved. All the others leave it out.", "The hull is built from a list of measured and predicted phases of these elements, in the same method. Most of those were relaxed by a learned potential and then loosely by DFT, which in a few left the potential's cell as it was.", "In our tests the cohesive energies of 22 transition metals missed by 0.4 eV per atom on average, and a compound carries its elements' errors in proportion.", "The states at the Fermi level are averaged over about 0.1 eV.", "A label such as La1 counts that element's sites, in the structure's order.", "The formation energy is relative to double hcp La, fcc Ir, fcc Pd (ferromagnetic in r²SCAN, unlike the real metal; the moments lower that metal by about 10 meV per Pd atom) and diamond Ge.", "Our list of phases has no other structure of this formula, so none was compared."], "structure": {"cell": {"a": 4.172, "b": 4.32, "c": 25.471}, "sites": [["La", "2a", 0, 0, 0], ["La", "4j", 0.5, 0, 0.3521], ["Ir", "4i", 0, 0, 0.25], ["Pd", "4j", 0.5, 0, 0.0995], ["Ge", "4i", 0, 0, 0.4507], ["Ge", "4j", 0.5, 0, 0.1982]], "relaxed_in": "r²SCAN", "before_relaxation": {"source": "a calculated one from the Open Quantum Materials Database", "space_group": "Immm", "cell": {"a": 4.169, "b": 4.345, "c": 25.637}, "sites": [["La", "2a", 0, 0, 0], ["La", "4j", 0.5, 0, 0.3518], ["Ir", "4i", 0, 0, 0.2503], ["Pd", "4j", 0.5, 0, 0.0991], ["Ge", "4i", 0, 0, 0.4508], ["Ge", "4j", 0.5, 0, 0.1975]]}}, "values": {"formation_energy_eV_per_atom": -0.977, "energy_above_hull_meV_per_atom": 0, "cohesive_energy_eV_per_atom": 5.5, "band_gap_eV": 0.0, "states_at_fermi_level_per_eV_per_atom": 0.57, "unenhanced_sommerfeld_coefficient_mJ_per_K2_per_mol_of_atoms": 1.34, "density_g_per_cm3": 9.44, "volume_Å3_per_atom": 20.86, "magnetic_order": "none", "formation_energy_with_spin_orbit_eV_per_atom": -0.969, "band_gap_with_spin_orbit_eV": 0.0, "states_at_fermi_level_with_spin_orbit_per_eV_per_atom": 0.57, "dimensions_of_bonding": 3, "is_polar": false, "nearest_neighbours_Å": {"Ir–Ge": 2.47, "Pd–Ge": 2.51, "La–Ge": 3.25, "La–Pd": 3.25}, "neighbours": {"La1": "8 Ge at 3.25 Å and 4 Pd at 3.28 Å", "La2": "4 Pd at 3.25 Å, 6 Ge at 3.26 Å and 4 Ir (2 at 3.33 and 2 at 3.38 Å)", "Ir": "4 Ge (2 at 2.47 and 2 at 2.53 Å), 4 Ir at 3.00 Å and 4 La (2 at 3.33 and 2 at 3.38 Å)", "Pd": "3 Ge at 2.51 Å and 6 La (4 at 3.25 and 2 at 3.28 Å)", "Ge1": "2 Pd at 2.51 Å, 1 Ge at 2.51 Å and 6 La (4 at 3.25 and 2 at 3.26 Å)", "Ge2": "4 Ir (2 at 2.47 and 2 at 2.53 Å), 1 Pd at 2.51 Å and 4 La at 3.26 Å"}, "lowest_mixture_of_other_formulas": [{"formula": "LaPdGe", "space_group": "Pnma", "share_of_atoms": 0.545, "formation_energy_eV_per_atom": -1.019, "structure_is_by_analogy": true}, {"formula": "LaIr2Ge2", "space_group": "P4/nmm", "share_of_atoms": 0.455, "formation_energy_eV_per_atom": -0.869, "structure_is_from": "the Materials Project"}], "energy_above_that_mixture_meV_per_atom": -26}, "notes_on_the_results": {"notes": ["The relaxed crystal is itself among the listed phases, one from OQMD.", "No lower state came from starting with parallel or opposed spins."]}, "run_times": {"relaxation_and_ground_state": ["The learned potential PET-MAD, first guess at the structure, which DFT may not use (11 atoms): 11 s on 4 vCPUs (AMD EPYC).", "r²SCAN single point, 8 runs (11 atoms): from 16 s (144 k-points, light settings) to 41 s (400 k-points) on 4 vCPUs (AMD EPYC), summing to 3.3 min.", "r²SCAN single point, 4 runs (22 atoms, spin-polarised, light settings): from 19 s (72 k-points) to 48 s (100 k-points) on 16 vCPUs (AMD EPYC), summing to 2.0 min.", "r²SCAN relaxation (11 atoms, 200 k-points, 5 steps): 14 s on 16 vCPUs (AMD EPYC).", "r²SCAN single point with band energies (11 atoms, 200 k-points, bands at 174 k-points): 21 s on 16 vCPUs (AMD EPYC).", "r²SCAN single point with density of states (11 atoms, 147 k-points, 1,176-point k-mesh for the density of states): 18 s on 16 vCPUs (AMD EPYC).", "r²SCAN+SOC single point with density of states (11 atoms, 147 k-points, 1,176-point k-mesh for the density of states): 54 s on 16 vCPUs (AMD EPYC).", "Together these used 74 vCPU-minutes."]}}